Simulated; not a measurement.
{"formula": "CsCeSnSe3", "space_group": "P2_1/m", "property": "effective masses", "method": {"name": "r²SCAN+rVV10 without spin–orbit coupling or phonons, as the bare bands' conductivity masses, averaged over each edge's carriers at 300 K", "program": "The DFT code and BoltzTraP2 26.3.1", "known_error": "We have no test on magnets or on bands as narrow as its holes', whose masses depend strongly on the functional, and whose real carriers often hop as small polarons."}, "notes": ["A carrier's mass is the harmonic mean over directions.", "The distance to the next band is the least at one k-point, among the states within 0.1 eV of the edge.", "A density-of-states mass is that of one band with both spins which would hold as many carriers.", "Spin–orbit coupling on its heavy atoms can change the masses markedly.", "The moments are held in their order, which a real crystal may have lost at 300 K. Another order, even of nearly the same energy, can halve or double a heavy mass.", "Values are capped at 50 mₑ. A heavier mass is only rough, and the interpolation's noise can make it far too light.", "Coordinates of k are in the reciprocal axes of the conventional cell.", "The remaining notes are on the crystal's structure and ground state.", "r²SCAN leaves the 4f electron of trivalent Ce at the Fermi level, which can make an insulator a metal. A partly filled 4f shell has several states in r²SCAN, and a calculation can end in one that is up to 0.1 eV per atom above the lowest.", "Beside the open 4f shell of trivalent Ce, Eu or Yb, the gap in r²SCAN+rVV10 usually opens at the 4f levels, and was 4 to 8 times too narrow in our tests on five oxides.", "r²SCAN+rVV10 can choose the wrong magnetic order, or give one to a crystal that really has none."], "caution": "Some of these results are doubtful; see the notes after them.", "structure": {"cell": {"a": 9.198, "b": 4.28, "c": 11.687, "beta": 108.77}, "sites": [["Cs", "2e", 0.2361, 0.25, 0.2738], ["Ce", "2e", 0.6436, 0.25, 0.1534], ["Sn", "2e", 0.1356, 0.25, 0.5605], ["Se", "2e", 0.1123, 0.25, 0.7792], ["Se", "2e", 0.5888, 0.25, 0.8923], ["Se", "2e", 0.6635, 0.25, 0.4166]], "relaxed_in": "r²SCAN+rVV10", "starting_structure": "a calculated one from the Alexandria database"}, "values": {"electron_mass_mₑ": 0.46, "electron_masses_by_direction_mₑ": {"along b": 0.18, "along a": 1.4, "normal to the ab plane": 3.4}, "electron_density_of_states_mass_mₑ": 0.61, "effective_density_of_conduction_states_at_300_K_per_cm3": 1.2e+19, "conduction_bottom_at": "Γ", "distance_to_the_next_conduction_band_of_its_spin_eV": 0.53, "distance_to_the_conduction_bottom_of_the_other_spin_eV": 0.03, "hole_mass_mₑ": "over 50", "hole_masses_by_direction_mₑ": {"along b": 23, "along [101]": "over 50", "at 15° from [10−1]": "over 50"}, "hole_density_of_states_mass_mₑ": 17, "effective_density_of_valence_states_at_300_K_per_cm3": 1.8e+21, "valence_top_at": "near k = (0.4, 0.41, −0.51)", "distance_to_the_next_valence_band_of_its_spin_eV": 0.0, "distance_to_the_valence_top_of_the_other_spin_eV": 0.85}, "ground_state": {"method": "r²SCAN+rVV10", "program": "dft", "energy_above_hull_meV_per_atom": 23, "magnetic_order": "ferromagnetic", "kind_of_order_is_decided_in_this_method": false}, "notes_on_the_results": {"notes": ["The valence band comes within 0.02 eV of its top at a point near k = (0.08, 0.43, −0.47) too.", "Holes, whose edge lies at a point near k = (0.4, 0.41, −0.51): 22.8 mₑ along b, 420 along [101] and 6000 at 15° from [10−1], with a harmonic mean of 65. Their band comes within 0.02 eV of that edge at a point near k = (0.08, 0.43, −0.47). Their density-of-states mass, that of one band with both spins which would hold as many carriers as all their valleys do, is 17.5 mₑ. At the edge's own wavevector, the next band of its spin lies 0.02 eV lower. Among the states within 0.1 eV of the edge, that vertical distance falls to zero. The other spin's edge lies about 0.85 eV lower.", "HSE06 puts the valence top at Γ, so the holes' masses may differ from these.", "The gap of these bands, 0.39 eV, is well under HSE06's, 1.58, so a light band's mass is probably too light.", "The conduction band may be cerium's 4f, which r²SCAN misplaces.", "The remaining notes are on the crystal's structure and ground state.", "The magnetic order is undecided, since the lowest states are too close to rank with confidence."]}, "run_times": {"this_property": ["r²SCAN+rVV10 single point with band energies, 7 runs (12 atoms, 48 k-points, spin-polarised): from 52 s (bands at 39 k-points) to 3.2 min (bands at 320 k-points) on 16 vCPUs, summing to 15 min.", "BoltzTraP2, band interpolation and Boltzmann transport (12 atoms, 4 bands, 630 irreducible k-points): 22 s on 4 vCPUs (Intel Xeon).", "Together these used 3.9 vCPU-hours."]}}